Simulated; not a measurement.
{"formula": "La3S4", "space_group": "I-43d", "property": "the elastic constants, and the bulk, shear and Young's moduli", "method": {"name": "small strains, starting from the crystal as relaxed in optB86b-vdW", "program": "VASP 6.6.1", "run_in": "optB86b-vdW", "as_run": ["VASP strained the relaxed crystal, in optB86b-vdW."], "in_general": "The cell is strained slightly along each independent direction, its atoms are relaxed, and the elastic constants are read from the stresses, in the ground state's own method and magnetic order. The moduli are Hill's means for a dense polycrystal at 0 K. They say how a perfect crystal gives at first, and nothing of when it yields or breaks. Our DFT code, VASP or ABINIT gives the forces and stresses, and our own scripts fit the constants to them. Outside our DFT code they also relax the atoms, and they correct VASP's stress for its cutoff."}, "notes": ["VASP strained the relaxed crystal, in optB86b-vdW."], "values": {"bulk_modulus_in_GPa": 82, "shear_modulus_in_GPa": 35, "Young's_modulus_in_GPa": 92}, "structure": {"cell": {"a": 8.682}, "sites": [["La", "12a", 0.375, 0, 0.25], ["S", "16c", 0.0757, 0.0757, 0.0757]], "relaxed_in": "optB86b-vdW", "starting_structure": "a measured one from the Crystallography Open Database"}, "notes_on_the_results": {"notes": ["Elastic constants in GPa (atoms relaxed under strains of about 2%): C₁₁ = 131, C₁₂ = 58.1, C₄₄ = 34.1.", "A polycrystal, by Hill's mean: bulk modulus 82.3 GPa, shear modulus 35.0 GPa, Young's modulus 91.9 GPa, Poisson's ratio 0.31."]}, "run_times": {"this_calculation": ["The learned potential PET-OMat, finite-difference Hessian to precondition DFT's relaxation, 2 runs (14 atoms): 14 s each on 4 vCPUs (AMD EPYC).", "VASP, optB86b-vdW relaxation in a fixed cell for the elastic constants, 2 runs (14 atoms, 8×8×8 k-mesh): 20 min (4 steps) and 38 min (6 steps) on 16 vCPUs.", "Together these used 15 vCPU-hours."]}}